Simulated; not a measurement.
{"subject": "Diffusion of Zn along the Σ3 (111)[1-10] symmetric tilt boundary of Al (fcc)", "series": ["Solutes and the host's own atoms diffusing along the Σ3 (111)[1-10] symmetric tilt boundary of Al (fcc), in which the moving element changes", "Diffusion of Zn along grain boundaries of Al (fcc), in which the boundary changes", "Diffusion of Zn along the Σ3 (111)[1-10] symmetric tilt boundary of metals, in which the host changes"], "method": "Plane-wave PAW r²SCAN, at a cutoff of 360 eV, with no spin–orbit coupling, zero-point energy, tunnelling or entropy. The periodic cell has 144 sites and one defect, 9.8 Å from its images. Its size is fixed, as are the atoms at its second boundary, 13.9 Å away. The perfect crystal's cell has 108 sites, and meshes that are about as dense. A learned potential proposed the defect's forms and the hops between them, some of several atoms at once, within about 4.5 Å of the boundary. An optimiser of ours then relaxed on r²SCAN's forces the forms that might be lowest, and the forms and saddles of the lowest routes, aiming at 0.03 eV/Å, on 6 k-points and with a Gaussian smearing of 0.25 eV. Those runs had no spin. Hops in which atoms pass from site to site in a ring round the cell were left out. Each relaxed hop was traced from end to end, in steps that move no atom by more than about 1 Å, so a short one may have no points but its ends and its top. No frequencies were calculated. Each energy is a single point on 24 k-points, with a search for lower electronic states, extrapolated from a smearing of 0.15 eV. There the program solves a few k-points and interpolates to the rest, and the search's trials take a coarser mesh. The other methods are such single points on r²SCAN's deciding structures, on 24 k-points, scaled to their own volume of Al: PBEsol (300 eV, lengths × 1.0048) and RPBE (300 eV, lengths × 1.0177). Lengths, charges and moments are r²SCAN's. A route is a chain of hops that carries Zn on without end, at least partly along the named direction, and its migration barrier is its highest point over that defect's lowest form. A guest and its vacancy or extra atom travel together, within about half the cell's width, so routes on which they part are left out. Each activation energy counts from the lowest state in its own cell, so where the boundary binds the mover it can have a higher one than the crystal and still carry more. An activation energy adds the cost of forming that defect from the lowest state of Zn in the same cell, with the host's atoms taken from or given to the perfect crystal.", "known_errors": "In random cases without a gap, a second search, twice as hard and on another potential, changed the easiest direction's value by 0.03 eV on average (2% of the mean value), and by over 0.1 eV in 4 of 32, and the other direction's by 0.02 eV on average (1% of the mean value), and by over 0.1 eV in 3 of 32. In tests, mostly of metals' grain boundaries, a new search in a cell of about twice the area changed the easiest direction's value by 0.15 eV on average (8% of the mean value), and by over 0.1 eV in 7 of 12, and the other direction's by 0.13 eV on average (6% of the mean value), and by over 0.1 eV in 3 of 11. One ordered boundary or interface at 0 K isn't a real one, which is more disordered and has many routes.", "lab_check": "This sort missed its lab check, of activation energies in metals. Differences between guests in one metal were off by 0.41 eV, or 148% of their measured size. Differences between metals' self-diffusion were off by 0.50 eV, or 54% of their measured size. Most guests' measurements are of the triple product, which includes segregation, and were compared with the route's top over the guest in the perfect crystal. The median of three of our higher-energy boundaries stood for a polycrystal. Each was taken in its easiest direction, though a real polycrystal needs the harder ones too.", "clean_boundary": {"method": "r²SCAN", "crystal": "fcc", "sigma": 3, "disorientation_deg": 60.0, "energy_J_m2": 0.067, "excess_volume_A": 0.03, "work_of_separation_J_m2": 1.82, "roomiest_hole_radius_A": 2.0, "roomiest_hole_radius_in_the_bulk_A": 2.0, "repeat_in_coincidence_cells": 1, "found_by": "A search of 4,520 trials on interatomic potentials, ranked by the learned PET-MAD, varied the grains' slide, the boundary's number of atoms and its repeat, at the crystal's composition. r²SCAN relaxed the lowest candidates, and this is the lowest of those that ended soundly, or the simplest that ties with it."}, "in_the_perfect_crystal": [{"defect": "Zn on a site", "searched": {"PET-MAD": {"starts": 5, "forms": 1}, "r²SCAN": {"forms": 1}}, "forms": [{"form": "A", "Zn": {"neighbours_A": {"Al": [2.81, 2.81, 2.81, 2.82, 2.82, 2.82, 2.82, 2.82, 2.82, 2.82, 2.82, 2.82]}, "next_atom_beyond_those_A": 3.99, "Voronoi_volume_A3": 15.8, "from_the_nearest_Al_site_A": 0.01}, "over_the_lowest_form_eV": {"r²SCAN": 0.0}}], "lowest_form_over_the_lowest_state_of_Zn_here_eV": {"r²SCAN": 0.0, "PBEsol": 0.0, "RPBE": 0.0}}, {"defect": "Zn in place of Al, with one Al vacancy", "searched": {"PET-MAD": {"starts": 20, "forms": 6, "paths": 18}, "r²SCAN": {"forms": 6, "paths": 2, "further_tops_looked_at": 4}}, "forms": [{"form": "A", "Zn": {"neighbours_A": {"Al": [2.75, 2.76, 2.76, 2.76, 2.81, 2.82, 2.84, 2.84, 2.84, 2.84, 2.86]}, "next_atom_beyond_those_A": 3.93, "Voronoi_volume_A3": 16.8, "from_the_nearest_Al_site_A": 0.06}, "emptiest_Al_site_before_it_was_emptied": {"neighbours_A": {"Al": [2.82, 2.82, 2.82, 2.82, 2.82, 2.82, 2.82, 2.82, 2.82, 2.82, 2.82, 2.82]}, "next_atom_beyond_those_A": 3.99, "Voronoi_volume_A3": 15.9}, "nearest_atom_to_that_site_now_A": 2.77, "Zn_to_that_A": 2.77, "over_the_lowest_form_eV": {"r²SCAN": 0.0}}, {"form": "B", "Zn": {"neighbours_A": {"Al": [2.82, 2.82, 2.82, 2.82, 2.82, 2.82, 2.82, 2.82, 2.82, 2.82, 2.83, 2.83]}, "next_atom_beyond_those_A": 3.99, "Voronoi_volume_A3": 15.9, "from_the_nearest_Al_site_A": 0.01}, "emptiest_Al_site_before_it_was_emptied": {"neighbours_A": {"Al": [2.82, 2.82, 2.82, 2.82, 2.82, 2.82, 2.82, 2.82, 2.82, 2.82, 2.82, 2.82]}, "next_atom_beyond_those_A": 3.99, "Voronoi_volume_A3": 15.9}, "nearest_atom_to_that_site_now_A": 2.78, "Zn_to_that_A": 7.47, "over_the_lowest_form_eV": {"r²SCAN": 0.05}}], "lowest_form_over_the_lowest_state_of_Zn_here_eV": {"r²SCAN": 0.69, "PBEsol": 0.73, "RPBE": 0.6}, "main_hops": [{"hop": 1, "between_forms": ["A", "A"], "atoms_that_move_A": [["Zn", 2.71]], "Zn_at_the_top": {"neighbours_A": {"Al": [2.53, 2.53, 2.53, 2.53]}, "next_atom_beyond_those_A": 3.07, "Voronoi_volume_A3": 19.5}, "top_over_its_two_ends_eV": {"r²SCAN": [0.46, 0.46]}, "top_over_the_lowest_form_eV": {"r²SCAN": 0.46}}, {"hop": 2, "between_forms": ["A", "A"], "atoms_that_move_A": [["Al", 2.71]], "Al_at_the_top": {"neighbours_A": {"Zn": [2.53], "Al": [2.58, 2.59, 2.62, 3.01, 3.01, 3.12, 3.12]}, "next_atom_beyond_those_A": 3.63, "Voronoi_volume_A3": 19.9}, "top_over_its_two_ends_eV": {"r²SCAN": [0.71, 0.71]}, "top_over_the_lowest_form_eV": {"r²SCAN": 0.71}}], "lowest_route_in_any_direction": {"hops_in_a_repeat": 4, "repeat_A": 2.83, "highest_hop": 2, "migration_barrier_eV": {"r²SCAN": 0.71, "PBEsol": 0.56, "RPBE": 0.57}}}, {"defect": "Zn as an interstitial, or on a site beside an interstitial Al atom", "not_calculated": "The learned potential put this defect's forms, and any routes that it found, over 1 eV above another's."}], "at_the_boundary": [{"defect": "Zn on a site", "searched": {"PET-MAD": {"starts": 10, "forms": 2}, "r²SCAN": {"forms": 2}}, "forms": [{"form": "A", "Zn": {"height_A": 0.01, "neighbours_A": {"Al": [2.81, 2.82, 2.82, 2.82, 2.82, 2.82, 2.82, 2.82, 2.83, 2.83, 2.83, 2.83]}, "next_atom_beyond_those_A": 3.99, "Voronoi_volume_A3": 15.9, "from_the_nearest_Al_site_A": 0.02}, "over_the_lowest_form_eV": {"r²SCAN": 0.0}}, {"form": "B", "Zn": {"height_A": 2.34, "neighbours_A": {"Al": [2.8, 2.8, 2.8, 2.81, 2.81, 2.82, 2.82, 2.82, 2.82, 2.85, 2.85, 2.85]}, "next_atom_beyond_those_A": 3.97, "Voronoi_volume_A3": 15.9, "from_the_nearest_Al_site_A": 0.02}, "over_the_lowest_form_eV": {"r²SCAN": 0.02}}], "lowest_form_over_the_lowest_state_of_Zn_here_eV": {"r²SCAN": 0.0, "PBEsol": 0.0, "RPBE": 0.0}}, {"defect": "Zn in place of Al, with one Al vacancy", "searched": {"PET-MAD": {"starts": 46, "forms": 16, "paths": 59}, "r²SCAN": {"forms": 11, "paths": 3, "further_tops_looked_at": 7}}, "forms": [{"form": "A", "Zn": {"height_A": 0.04, "neighbours_A": {"Al": [2.76, 2.76, 2.78, 2.78, 2.81, 2.81, 2.84, 2.84, 2.84, 2.86, 2.86]}, "next_atom_beyond_those_A": 3.95, "Voronoi_volume_A3": 16.9, "from_the_nearest_Al_site_A": 0.05}, "emptiest_Al_site_before_it_was_emptied": {"height_A": 2.33, "neighbours_A": {"Al": [2.82, 2.82, 2.82, 2.82, 2.82, 2.82, 2.82, 2.82, 2.82, 2.84, 2.84, 2.84]}, "next_atom_beyond_those_A": 3.99, "Voronoi_volume_A3": 16.0}, "nearest_atom_to_that_site_now_A": 2.76, "Zn_to_that_A": 2.79, "over_the_lowest_form_eV": {"r²SCAN": 0.0}}, {"form": "B", "Zn": {"height_A": 2.33, "neighbours_A": {"Al": [2.75, 2.76, 2.76, 2.78, 2.79, 2.83, 2.83, 2.84, 2.85, 2.86, 2.87]}, "next_atom_beyond_those_A": 3.92, "Voronoi_volume_A3": 16.9, "from_the_nearest_Al_site_A": 0.05}, "emptiest_Al_site_before_it_was_emptied": {"height_A": 2.33, "neighbours_A": {"Al": [2.82, 2.82, 2.82, 2.82, 2.82, 2.82, 2.82, 2.82, 2.82, 2.84, 2.84, 2.84]}, "next_atom_beyond_those_A": 3.99, "Voronoi_volume_A3": 16.0}, "nearest_atom_to_that_site_now_A": 2.76, "Zn_to_that_A": 2.77, "over_the_lowest_form_eV": {"r²SCAN": 0.03}}, {"form": "C", "Zn": {"height_A": 0.01, "neighbours_A": {"Al": [2.81, 2.81, 2.82, 2.82, 2.82, 2.82, 2.82, 2.83, 2.83, 2.83, 2.84, 2.85]}, "next_atom_beyond_those_A": 3.98, "Voronoi_volume_A3": 15.9, "from_the_nearest_Al_site_A": 0.01}, "emptiest_Al_site_before_it_was_emptied": {"height_A": 2.33, "neighbours_A": {"Al": [2.82, 2.82, 2.82, 2.82, 2.82, 2.82, 2.82, 2.82, 2.82, 2.84, 2.84, 2.84]}, "next_atom_beyond_those_A": 3.99, "Voronoi_volume_A3": 16.0}, "nearest_atom_to_that_site_now_A": 2.77, "Zn_to_that_A": 4.9, "over_the_lowest_form_eV": {"r²SCAN": 0.06}}], "lowest_form_over_the_lowest_state_of_Zn_here_eV": {"r²SCAN": 0.64, "PBEsol": 0.67, "RPBE": 0.54}, "main_hops": [{"hop": 1, "between_forms": ["B", "B"], "atoms_that_move_A": [["Zn", 2.72]], "Zn_at_the_top": {"height_A": 2.29, "neighbours_A": {"Al": [2.52, 2.54, 2.54, 2.54, 3.03, 3.03, 3.09, 3.09]}, "next_atom_beyond_those_A": 3.69, "Voronoi_volume_A3": 19.6}, "top_over_its_two_ends_eV": {"r²SCAN": [0.39, 0.39]}, "top_over_the_lowest_form_eV": {"r²SCAN": 0.42}}, {"hop": 2, "between_forms": ["B", "B"], "atoms_that_move_A": [["Al", 2.71]], "Al_at_the_top": {"height_A": 2.26, "neighbours_A": {"Zn": [2.53], "Al": [2.6, 2.6, 2.64, 2.97, 2.97, 3.13, 3.13]}, "next_atom_beyond_those_A": 3.61, "Voronoi_volume_A3": 19.9}, "top_over_its_two_ends_eV": {"r²SCAN": [0.66, 0.66]}, "top_over_the_lowest_form_eV": {"r²SCAN": 0.69}}, {"hop": 3, "between_forms": ["B", "B"], "atoms_that_move_A": [["Al", 2.73]], "Al_at_the_top": {"height_A": 2.32, "neighbours_A": {"Zn": [2.54], "Al": [2.6, 2.6, 2.62, 3.01, 3.02, 3.08, 3.08]}, "next_atom_beyond_those_A": 3.64, "Voronoi_volume_A3": 19.9}, "top_over_its_two_ends_eV": {"r²SCAN": [0.68, 0.68]}, "top_over_the_lowest_form_eV": {"r²SCAN": 0.71}}], "lowest_route_along_[1-10]": {"hops_in_a_repeat": 4, "repeat_A": {"[1-10]": 1.41, "[11-2]": 2.45}, "highest_hop": 3, "migration_barrier_eV": {"r²SCAN": 0.71, "PBEsol": 0.55, "RPBE": 0.55}}, "lowest_route_along_[11-2]": {"hops_in_a_repeat": 4, "repeat_A": {"[1-10]": 1.41, "[11-2]": 2.45}, "highest_hop": 3, "migration_barrier_eV": {"r²SCAN": 0.71, "PBEsol": 0.55, "RPBE": 0.55}}}, {"defect": "Zn as an interstitial, or on a site beside an interstitial Al atom", "searched": {"PET-MAD": {"starts": 98, "forms": 15, "paths": 293}, "r²SCAN": {"forms": 1, "paths": 5, "further_tops_looked_at": 9}}, "forms": [{"form": "A", "Zn": {"height_A": 1.32, "neighbours_A": {"Al": [2.3, 2.37, 2.39, 2.4, 2.42, 2.55]}, "next_atom_beyond_those_A": 2.98, "Voronoi_volume_A3": 13.2, "from_the_nearest_Al_site_A": 1.56}, "over_the_lowest_form_eV": {"r²SCAN": 0.0}}], "lowest_form_over_the_lowest_state_of_Zn_here_eV": {"r²SCAN": 2.45, "PBEsol": 2.02, "RPBE": 2.01}, "main_hops": [{"hop": 1, "between_forms": ["A", "A"], "atoms_that_move_A": [["Zn", 2.82]], "Zn_at_the_top": {"height_A": 0.83, "neighbours_A": {"Al": [2.27, 2.31, 2.49, 2.49, 2.62, 2.62]}, "next_atom_beyond_those_A": 2.93, "Voronoi_volume_A3": 13.8}, "top_over_its_two_ends_eV": {"r²SCAN": [0.3, 0.3]}, "top_over_the_lowest_form_eV": {"r²SCAN": 0.3}}], "lowest_route_along_[1-10]": {"hops_in_a_repeat": 1, "repeat_A": {"[1-10]": 2.82, "[11-2]": 0.0}, "highest_hop": 1, "migration_barrier_eV": {"r²SCAN": 0.3, "PBEsol": 0.25, "RPBE": 0.21}}, "lowest_route_along_[11-2]": {"hops_in_a_repeat": 1, "repeat_A": {"[1-10]": 1.41, "[11-2]": 2.45}, "highest_hop": 1, "migration_barrier_eV": {"r²SCAN": 0.3, "PBEsol": 0.25, "RPBE": 0.21}}}], "result": {"in the perfect crystal": {"carried_in_r²SCAN_by": "Zn in place of Al, with one Al vacancy", "activation_energy_eV": {"r²SCAN": 1.41, "PBEsol": 1.29, "RPBE": 1.17}}, "along [1-10]": {"carried_in_r²SCAN_by": "Zn in place of Al, with one Al vacancy", "activation_energy_eV": {"r²SCAN": 1.35, "PBEsol": 1.22, "RPBE": 1.09}}, "along [11-2]": {"carried_in_r²SCAN_by": "Zn in place of Al, with one Al vacancy", "activation_energy_eV": {"r²SCAN": 1.35, "PBEsol": 1.22, "RPBE": 1.09}}, "segregation_energy_eV_negative_if_bound": {"r²SCAN": 0.0, "PBEsol": 0.0, "RPBE": 0.0}, "easiest_top_over_the_lowest_state_in_the_perfect_crystal_eV": {"r²SCAN": 1.35, "PBEsol": 1.21, "RPBE": 1.09}, "easiest_direction_less_the_perfect_crystal_eV": {"r²SCAN": -0.06, "PBEsol": -0.07, "RPBE": -0.08}, "agreement": "The methods agree on the sign. In r²SCAN, PBEsol and RPBE the activation energy is lower along the boundary. They span 0.02 eV, or 25% of the largest.", "with_the_segregation_energy_counted": {"about": "That difference plus the segregation energy is the change in the activation energy of the flux of Zn, while it's dilute and in equilibrium with the perfect crystal. A strongly bound one soon fills its sites, and then gains less.", "easiest_direction_less_the_perfect_crystal_eV": {"r²SCAN": -0.06, "PBEsol": -0.08, "RPBE": -0.08}, "agreement": "The methods agree on the sign. In r²SCAN, PBEsol and RPBE that flux has a lower activation energy along the boundary. They span 0.02 eV, or 25% of the largest."}, "log10_rates": {"about": "The common logarithm of (kT/h) exp(−E/kT), per second, with that activation energy as E. The prefactor is assumed, and entropies and correlation are left out, so it may be off by a few powers of ten.", "at_100_C": {"easiest direction": {"r²SCAN": -5.3, "PBEsol": -3.6, "RPBE": -1.8, "spread": 3.5}, "perfect crystal": {"r²SCAN": -6.2, "PBEsol": -4.5, "RPBE": -2.9, "spread": 3.3}}, "at_400_C": {"easiest direction": {"r²SCAN": 3.0, "PBEsol": 4.0, "RPBE": 5.0, "spread": 2.0}, "perfect crystal": {"r²SCAN": 2.6, "PBEsol": 3.5, "RPBE": 4.4, "spread": 1.8}}}}, "structures": {"of": "Zn in place of Al, with one Al vacancy, at the boundary, relaxed in r²SCAN", "cell_A": [[8.4739, 4.8924, 0.0], [-8.4739, 4.8924, 0.0], [0.0, 0.0, 27.7267]], "boundary_at_z_A": 13.86, "symbols": "Al Al Al Al Al Al Al Al Al Al Al Al Al Al Al Al Al Al Al Al Al Al Al Al Al Al Al Al Al Al Al Al Al Al Al Al Al Al Al Al Al Al Al Al Al Al Al Al Al Al Al Al Al Al Al Al Al Al Al Al Al Al Al Al Al Al Al Al Al Al Al Al Al Al Al Al Al Al Al Al Al Al Al Al Al Al Al Al Al Al Al Al Al Al Al Al Al Al Al Al Al Al Al Al Al Al Al Al Al Al Al Al Al Al Al Al Al Al Al Al Al Al Al Al Al Al Al Al Al Al Al Al Al Al Al Al Al Al Al Al Al Al Zn", "lowest_form_A": [[-4.94, 6.12, 0.0], [-3.53, 3.67, 0.0], [-2.12, 6.12, 0.0], [-0.71, 8.56, 0.0], [-0.71, 3.67, 0.0], [0.71, 6.12, 0.0], [2.12, 8.56, 0.0], [0.71, 1.22, 0.0], [2.12, 3.67, 0.0], [3.53, 6.12, 0.0], [4.94, 3.67, 0.0], [6.36, 6.12, 0.0], [-3.53, 5.3, 2.33], [-3.52, 6.94, 4.63], [-4.94, 6.12, 6.94], [-3.53, 5.33, 9.29], [-3.53, 6.93, 16.16], [-3.53, 5.3, 18.48], [-4.94, 6.12, 20.79], [-3.53, 6.93, 23.1], [-3.53, 5.3, 25.4], [-2.12, 2.86, 2.33], [-2.11, 4.49, 4.63], [-3.53, 3.68, 6.95], [-2.11, 2.86, 9.25], [-2.12, 4.52, 11.55], [-3.53, 3.69, 13.86], [-2.12, 4.49, 16.17], [-2.12, 2.86, 18.48], [-3.53, 3.67, 20.79], [-2.12, 4.48, 23.1], [-2.12, 2.85, 25.4], [-0.7, 5.3, 2.33], [-0.7, 6.94, 4.63], [-2.11, 6.12, 6.94], [-0.7, 5.31, 9.26], [-0.74, 6.94, 11.55], [-2.14, 6.13, 13.82], [-0.71, 6.93, 16.17], [-0.71, 5.3, 18.48], [-2.12, 6.12, 20.79], [-0.71, 6.93, 23.1], [-0.71, 5.3, 25.4], [0.71, 7.75, 2.33], [0.71, 9.38, 4.63], [-0.71, 8.56, 6.96], [0.71, 7.75, 9.25], [0.72, 9.38, 11.55], [-0.71, 8.56, 13.86], [0.71, 9.38, 16.18], [0.71, 7.75, 18.48], [-0.7, 8.56, 20.79], [0.71, 9.38, 23.1], [0.71, 7.75, 25.4], [0.71, 2.85, 2.33], [0.71, 4.49, 4.63], [-0.69, 3.67, 6.94], [0.71, 2.86, 9.25], [0.72, 4.49, 11.55], [-0.7, 3.67, 13.86], [0.71, 4.48, 16.18], [0.71, 2.86, 18.48], [-0.7, 3.67, 20.79], [0.71, 4.48, 23.1], [0.71, 2.85, 25.4], [2.12, 5.3, 2.33], [2.12, 6.94, 4.63], [0.71, 6.12, 6.94], [2.13, 5.31, 9.25], [2.13, 6.94, 11.55], [0.71, 6.12, 13.86], [2.12, 6.93, 16.18], [2.12, 5.3, 18.48], [0.71, 6.12, 20.79], [2.12, 6.93, 23.1], [2.12, 5.3, 25.4], [3.53, 7.75, 2.33], [3.54, 9.38, 4.63], [2.12, 8.57, 6.94], [3.54, 7.75, 9.25], [3.57, 9.43, 11.56], [2.13, 8.56, 13.87], [3.53, 9.39, 16.17], [3.53, 7.75, 18.48], [2.12, 8.56, 20.79], [3.53, 9.38, 23.1], [3.53, 7.75, 25.4], [2.12, 0.41, 2.33], [2.13, 2.04, 4.63], [0.71, 1.22, 6.94], [2.13, 0.42, 9.26], [2.18, 2.04, 11.56], [0.72, 1.22, 13.87], [2.13, 2.03, 16.17], [2.12, 0.41, 18.48], [0.71, 1.22, 20.79], [2.12, 2.04, 23.1], [2.12, 0.41, 25.4], [3.53, 2.86, 2.33], [3.54, 4.49, 4.63], [2.13, 3.67, 6.95], [3.56, 2.84, 9.29], [3.56, 4.47, 11.54], [2.13, 3.66, 13.86], [3.54, 4.48, 16.17], [3.54, 2.85, 18.48], [2.12, 3.67, 20.79], [3.53, 4.48, 23.1], [3.53, 2.85, 25.4], [4.94, 5.3, 2.33], [4.95, 6.94, 4.63], [3.54, 6.12, 6.94], [4.95, 5.3, 9.26], [4.95, 6.94, 11.55], [3.54, 6.12, 13.86], [4.95, 6.94, 16.18], [4.95, 5.3, 18.48], [3.53, 6.12, 20.79], [4.94, 6.93, 23.1], [4.94, 5.3, 25.4], [6.36, 2.86, 2.33], [6.36, 4.49, 4.63], [4.95, 3.67, 6.94], [6.34, 2.84, 9.28], [6.35, 4.46, 11.55], [4.94, 3.64, 13.82], [6.35, 4.48, 16.17], [6.36, 2.85, 18.48], [4.94, 3.67, 20.79], [6.36, 4.48, 23.1], [6.35, 2.85, 25.4], [7.77, 5.3, 2.33], [7.77, 6.94, 4.63], [6.36, 6.12, 6.94], [7.78, 5.3, 9.25], [7.78, 6.94, 11.55], [6.36, 6.12, 13.86], [7.77, 6.93, 16.18], [7.77, 5.3, 18.48], [6.36, 6.12, 20.79], [7.77, 6.93, 23.1], [7.77, 5.3, 25.4], [-4.92, 6.13, 13.82]], "top_of_the_easiest_route_A": [[-4.94, 6.12, 0.0], [-3.53, 3.67, 0.0], [-2.12, 6.12, 0.0], [-0.71, 8.56, 0.0], [-0.71, 3.67, 0.0], [0.71, 6.12, 0.0], [2.12, 8.56, 0.0], [0.71, 1.22, 0.0], [2.12, 3.67, 0.0], [3.53, 6.12, 0.0], [4.94, 3.67, 0.0], [6.36, 6.12, 0.0], [-3.52, 5.3, 2.32], [-3.5, 6.92, 4.63], [-4.9, 6.09, 6.96], [-3.44, 5.28, 9.32], [-4.98, 6.14, 13.89], [-3.58, 6.97, 16.23], [-3.56, 5.32, 18.5], [-4.96, 6.13, 20.8], [-3.54, 6.94, 23.1], [-3.54, 5.31, 25.41], [-2.1, 2.85, 2.32], [-2.09, 4.48, 4.62], [-3.5, 3.66, 6.95], [-2.08, 2.85, 9.27], [-3.55, 3.7, 13.85], [-2.15, 4.51, 16.2], [-2.14, 2.88, 18.49], [-3.55, 3.69, 20.8], [-2.13, 4.5, 23.1], [-2.13, 2.86, 25.4], [-0.69, 5.3, 2.32], [-0.68, 6.92, 4.62], [-2.09, 6.1, 6.93], [-0.61, 5.25, 9.14], [-1.46, 5.75, 11.54], [-2.21, 6.18, 13.99], [-0.73, 6.97, 16.2], [-0.73, 5.32, 18.49], [-2.14, 6.13, 20.8], [-0.72, 6.94, 23.1], [-0.72, 5.31, 25.41], [0.72, 7.74, 2.32], [0.74, 9.36, 4.63], [-0.68, 8.54, 6.95], [0.73, 7.72, 9.27], [0.7, 9.35, 11.55], [-0.73, 8.58, 13.85], [0.68, 9.41, 16.18], [0.68, 7.77, 18.49], [-0.73, 8.58, 20.8], [0.69, 9.39, 23.1], [0.7, 7.75, 25.4], [0.72, 2.84, 2.32], [0.74, 4.47, 4.62], [-0.67, 3.64, 6.91], [0.75, 2.81, 9.22], [0.81, 4.43, 11.49], [-0.76, 3.74, 13.77], [0.66, 4.52, 16.14], [0.68, 2.88, 18.48], [-0.73, 3.69, 20.8], [0.69, 4.5, 23.11], [0.7, 2.86, 25.41], [2.13, 5.29, 2.32], [2.15, 6.92, 4.62], [0.75, 6.11, 6.91], [2.18, 5.29, 9.22], [2.1, 6.94, 11.53], [0.63, 6.15, 13.78], [2.07, 6.96, 16.17], [2.09, 5.33, 18.48], [0.68, 6.14, 20.8], [2.1, 6.94, 23.1], [2.11, 5.31, 25.41], [3.55, 7.74, 2.32], [3.56, 9.37, 4.63], [2.15, 8.54, 6.95], [3.58, 7.75, 9.26], [3.59, 9.39, 11.56], [2.08, 8.57, 13.86], [3.5, 9.4, 16.19], [3.5, 7.77, 18.48], [2.1, 8.58, 20.8], [3.52, 9.39, 23.1], [3.52, 7.75, 25.41], [2.13, 0.4, 2.33], [2.15, 2.02, 4.63], [0.74, 1.2, 6.93], [2.16, 0.38, 9.25], [2.12, 2.0, 11.54], [0.68, 1.26, 13.86], [2.08, 2.07, 16.2], [2.09, 0.43, 18.49], [0.68, 1.24, 20.8], [2.1, 2.05, 23.1], [2.11, 0.42, 25.4], [3.55, 2.85, 2.32], [3.56, 4.47, 4.63], [2.16, 3.65, 6.93], [3.56, 2.84, 9.24], [3.57, 4.52, 11.54], [2.1, 3.7, 13.86], [3.49, 4.52, 16.2], [3.5, 2.88, 18.5], [2.1, 3.69, 20.8], [3.52, 4.5, 23.1], [3.52, 2.86, 25.4], [4.96, 5.29, 2.33], [4.97, 6.92, 4.63], [3.58, 6.1, 6.94], [4.99, 5.28, 9.25], [4.98, 6.97, 11.55], [3.5, 6.15, 13.86], [4.91, 6.96, 16.18], [4.92, 5.32, 18.49], [3.51, 6.14, 20.79], [4.93, 6.94, 23.1], [4.93, 5.31, 25.4], [6.37, 2.85, 2.32], [6.38, 4.47, 4.63], [4.99, 3.65, 6.96], [6.42, 2.79, 9.32], [6.39, 4.44, 11.57], [4.91, 3.71, 13.89], [6.33, 4.52, 16.19], [6.33, 2.88, 18.5], [4.92, 3.69, 20.8], [6.34, 4.5, 23.1], [6.35, 2.86, 25.41], [7.78, 5.29, 2.33], [7.8, 6.92, 4.62], [6.39, 6.11, 6.95], [7.8, 5.26, 9.26], [7.76, 6.96, 11.53], [6.34, 6.16, 13.86], [7.74, 6.98, 16.17], [7.74, 5.33, 18.48], [6.34, 6.13, 20.8], [7.75, 6.94, 23.1], [7.76, 5.31, 25.41], [-3.65, 7.01, 11.58]]}, "run_times": ["search for forms and paths on the learned potential PET-MAD, 18 runs (107 to 145 atoms): 2 to 1,056 s each on 8 vCPUs (AMD EPYC, Intel Xeon).", "search for forms and paths on the learned potential PET-MAD, 2 runs (143 to 145 atoms): 389 to 2,410 s each on 16 vCPUs (AMD EPYC).", "force constants on the learned potential PET-MAD, from which DFT's optimiser starts, 11 runs (143 to 145 atoms): 56 to 135 s each on 8 vCPUs (AMD EPYC, Intel Xeon).", "r²SCAN relaxations of forms, paths and saddles in the DFT code, 15 runs (143 to 145 atoms): 14 to 69 s each on one H100.", "r²SCAN single point, with a search for lower electronic states, in the DFT code, 11 runs (143 to 145 atoms): 14 to 30 s each on one H100.", "PBEsol stresses of the perfect crystal, for its lattice, in the DFT code (1 atoms): 4 s on 16 vCPUs (AMD EPYC).", "PBEsol single point, with a search for lower electronic states, in the DFT code, 8 runs (143 to 145 atoms): 12 to 17 s each on one H100.", "RPBE stresses of the perfect crystal, for its lattice, in the DFT code (1 atoms): 4 s on 16 vCPUs (AMD EPYC).", "RPBE single point, with a search for lower electronic states, in the DFT code, 8 runs (143 to 145 atoms): 12 to 22 s each on one H100.", "PBEsol single point, with a search for lower electronic states, in the DFT code (144 atoms): 13 s on one H200.", "RPBE single point, with a search for lower electronic states, in the DFT code (144 atoms): 90 s on 16 vCPUs (Intel Xeon 6975P-C).", "r²SCAN relaxations of forms, paths and saddles in the DFT code, 5 runs (107 to 108 atoms): 57 to 227 s each on 8 vCPUs (AMD EPYC).", "r²SCAN single point, with a search for lower electronic states, in the DFT code, 6 runs (107 to 108 atoms): 83 to 119 s each on 8 vCPUs (AMD EPYC).", "PBEsol single point, with a search for lower electronic states, in the DFT code, 5 runs (107 to 108 atoms): 39 to 53 s each on 8 vCPUs (AMD EPYC).", "RPBE single point, with a search for lower electronic states, in the DFT code, 5 runs (107 to 108 atoms): 44 to 50 s each on 8 vCPUs (AMD EPYC)."]}